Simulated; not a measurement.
{"formula": "Zn2OF2", "space_group": "Ibam", "property": "spin–orbit splittings at the band edges", "method": {"name": "r²SCAN with spin–orbit coupling", "program": "dft", "known_error": "In our tests on 11 semiconductors with no atom heavier than tellurium, r²SCAN's split-off energies were typically 5% under the measured ones (in Carrier and Wei, arXiv:cond-mat/0403409), while its gaps are usually too narrow, and its spin splittings have had only one test against measurement (Sakano et al., arXiv:1205.3005)."}, "notes": ["The bands, and so the gap, were made self-consistent with spin–orbit coupling, with no atom moved.", "The crystal has an inversion, which with time reversal keeps every level twofold, so no band's spins are split.", "The remaining notes are on the crystal's structure and ground state.", "The gap of an oxide of Zn, Cd, In or tetravalent Sn in r²SCAN is often half the real one."], "values": {"r²SCAN_gap_without_the_coupling_eV": 2.1, "r²SCAN_gap_with_the_coupling_eV": 2.1, "valence_top_at": "Γ", "conduction_bottom_at": "Γ", "valence_spin_splitting_meV": 0, "valence_spin_splitting_coefficient_α_eV_Å": 0, "conduction_spin_splitting_meV": 0, "conduction_spin_splitting_coefficient_α_eV_Å": 0}, "structure": {"cell": {"a": 5.126, "b": 8.103, "c": 5.673}, "sites": [["Zn", "8j", 0.2057, 0.104, 0], ["O", "4a", 0, 0, 0.25], ["F", "8j", 0.0707, 0.3395, 0]], "relaxed_in": "r²SCAN", "starting_structure": "a calculated one from the Open Quantum Materials Database"}, "ground_state": {"method": "r²SCAN", "program": "dft", "energy_above_hull_meV_per_atom": 85, "magnetic_order": "none"}, "notes_on_the_results": {"notes": ["Without the coupling, neither edge is a threefold level that lies clear of the other bands, so no split-off energy is given."]}, "run_times": {"this_property": ["r²SCAN+SOC single point with band energies (10 atoms, 72 k-points, with a search for the band edges over many further k-points): 8 s on 16 vCPUs (AMD EPYC)."]}}